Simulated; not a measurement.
{"material": "amorphous SiO₂/largely crystalline HfO₂ with an oxide layer of 75% Be and 25% In", "family": "dipole layers between amorphous silica and largely crystalline hafnia", "design": {"dopant": "In", "codopant": "Be", "share": 75}, "added_cations_1e14_per_cm2": {"Be": 5.44, "In": 1.81}, "method": "Learned potentials made this structure. NEP89 quenched the two films, and PET-MAD relaxed them, and then, with every mass set to 25 u, melted the middle of the stack at 5000 K, held it at 3200 K for 4.5 ps, cooled it to 1400 K in 9 ps and then to 100 K, and relaxed it. r²SCAN at 500 eV (PAW, Γ point, dipole correction) then relaxed it for up to 12 steps, towards 0.12 eV/Å. Atoms tagged 0 stayed where the potentials put them, and those tagged 2 moved as one body. The undoped stacks' and crystalline oxides' values were calculated beforehand in the DFT code, with the same PAW files. A threshold shift is the vacuum step of a blank, which is the same stack with a layer of HfO₂, less this stack's.", "check_against_measurements": "This method missed its check: for six elements, differences between mean shifts were 0.32 V off, where 0.25 was allowed and predicting no change gives 0.44. That supports a large change's direction, and not its size. The other quantities are unchecked. No measured shift was compared for Be. No measured shift was compared for In.", "limits": "There is no silicon channel, gate metal or fixed charge, and the layer was put at the interface by hand. The potentials have no explicit long-range electrostatics. PET-MAD's energies favour large dipoles more than r²SCAN's do, so it probably exaggerates differences between layers. The slab's free faces can set its gap. The melt's height is fixed by an assumed volume for each oxide, which the added thickness mostly repeats.", "note": "This is one small glass. Its step scatters from glass to glass by 0.6 to 1.2 V, depending on the layer, so only the mean of many is a prediction. A state's shares are as the DFT code divides it among the atoms, and another division would give other shares.", "zero_of_the_shifts": "The blank only adds HfO₂ to HfO₂, which should shift nothing, yet its vacuum step lies 0.26 ± 0.05 V from that of the stack with no layer, for an unknown cause. So the zero of these shifts is unsure by about that much, and those from the blank were mostly more negative than the measured ones.", "threshold_shift_of_all_cells_V": {"mean": 0.143, "standard_error": 0.076, "cells": 128, "mean_from_the_stack_with_no_layer": 0.407}, "r2SCAN": {"vacuum_step_hafnia_less_silica_eV": -0.431, "slab_gap_eV": 3.279, "highest_filled_state_shares": {"Si": 0.0, "O": 0.96, "Hf": 0.04, "Be": 0.0, "In": 0.0}, "lowest_empty_state_shares": {"Si": 0.02, "O": 0.5, "Hf": 0.11, "Be": 0.03, "In": 0.34}, "threshold_shift_V": -1.364, "largest_force_left_eV_per_angstrom": 0.096, "dopants": {"Be": {"effective_coordination_number": 3.17, "oxygen_bond_angstrom": 1.582, "share_of_its_oxygens_on_Si": 0.42, "share_of_its_oxygens_on_Hf": 0.68}, "In": {"effective_coordination_number": 4.6, "oxygen_bond_angstrom": 2.145, "share_of_its_oxygens_on_Si": 0.1, "share_of_its_oxygens_on_Hf": 0.9}}, "Si_O_Si_bridges": 42, "oxygens_on_one_Si": 12, "O_O_bonds": 0}, "structure_from_the_learned_potentials": {"cell_angstrom": [10.5, 10.5, 28.0], "elements": "Si O O Si O O Si O O O O O O O O O O O Si Si O Si O O O O Si Si O O Si O O Si Si O Si O Si Si O O O O Si Si O O O O O O O Si Si O O O Si Si Si O O Si O O O Si O O O Si O O O O Hf O O O O Hf O O O O Hf O O O O O O Hf O Hf O O Hf O O O O Hf Hf Hf Hf Hf O Hf Hf Hf Hf O Hf Hf Hf O Hf O O O O Hf O Hf O O O O O O O O O O Hf O O Hf O Hf O O O Be Be O Be O Be Be O Be O O O O O In In", "tags": "00100110100011011001000010011011101100100111100001101101110010010111010111121121111211222212122221221222112121112122112211122111221212221122211211111111111111111", "positions_angstrom": [[9.808, 4.388, 6.139], [6.827, 3.411, 7.933], [9.308, 6.65, 12.275], [0.954, 9.727, 6.587], [6.502, 7.398, 5.591], [5.005, 6.732, 9.903], [3.008, 4.502, 9.281], [2.878, 5.903, 8.495], [8.598, 7.527, 9.928], [0.759, 0.532, 5.601], [5.803, 4.938, 6.143], [9.678, 7.114, 7.595], [5.366, 6.082, 12.452], [2.578, 1.881, 11.778], [9.866, 4.404, 7.754], [3.007, 8.25, 9.491], [8.062, 2.39, 11.732], [4.779, 7.23, 7.428], [6.358, 0.833, 6.575], [7.191, 6.761, 15.85], [8.28, 4.0, 5.745], [10.03, 7.358, 6.032], [0.396, 3.266, 5.647], [7.738, 0.859, 7.474], [6.135, 4.498, 10.351], [0.888, 8.255, 5.906], [6.811, 3.658, 6.337], [9.838, 6.88, 10.789], [1.874, 9.912, 11.121], [4.859, 0.7, 7.291], [0.009, 4.204, 9.21], [0.658, 7.776, 10.724], [4.593, 0.658, 13.978], [3.263, 0.778, 7.725], [5.833, 3.375, 9.21], [3.482, 4.821, 10.889], [3.914, 7.117, 8.771], [10.159, 9.804, 7.609], [5.24, 10.211, 12.757], [6.037, 6.415, 6.786], [4.265, 3.652, 8.752], [0.27, 1.89, 15.471], [6.104, 1.954, 9.974], [1.591, 3.792, 9.203], [5.103, 5.57, 11.001], [0.844, 1.93, 6.452], [7.196, 6.24, 7.945], [6.655, 10.052, 5.594], [10.175, 5.834, 5.465], [10.384, 1.505, 12.17], [10.272, 5.513, 10.072], [2.39, 1.992, 7.015], [6.243, 0.102, 16.67], [2.965, 0.583, 10.9], [7.415, 8.677, 5.988], [2.79, 5.066, 19.014], [9.857, 3.032, 10.059], [3.162, 0.946, 9.327], [9.21, 0.554, 8.121], [8.287, 7.394, 8.363], [9.391, 1.781, 10.902], [6.299, 2.237, 5.73], [8.869, 8.301, 5.344], [2.159, 8.322, 10.925], [10.222, 1.77, 7.651], [5.53, 2.746, 12.417], [5.371, 8.752, 13.369], [6.503, 1.837, 11.551], [7.6, 8.695, 7.63], [9.081, 0.625, 9.782], [2.43, 9.941, 7.255], [9.325, 5.975, 13.749], [0.391, 2.074, 17.91], [5.672, 6.464, 15.255], [9.738, 4.703, 18.945], [6.246, 9.044, 22.645], [7.841, 4.234, 18.335], [8.589, 2.984, 16.954], [2.748, 9.046, 22.647], [7.495, 8.008, 16.837], [1.135, 9.959, 16.653], [1.07, 3.832, 18.55], [8.255, 6.797, 14.655], [4.493, 6.641, 20.643], [1.298, 3.901, 12.66], [3.663, 0.291, 16.415], [4.491, 2.643, 22.219], [9.744, 6.605, 22.604], [0.995, 9.365, 20.834], [2.745, 3.792, 22.656], [8.05, 1.875, 14.302], [6.242, 1.35, 22.59], [4.462, 4.842, 17.004], [2.745, 10.48, 21.113], [0.987, 1.395, 20.634], [6.247, 10.481, 21.117], [4.491, 1.39, 20.633], [2.723, 10.164, 18.932], [9.746, 10.485, 21.12], [9.746, 9.048, 22.651], [6.243, 2.716, 17.952], [4.496, 9.363, 20.828], [7.995, 1.394, 20.637], [4.496, 7.897, 22.223], [1.018, 9.143, 18.469], [7.056, 1.875, 16.169], [0.992, 2.643, 22.224], [4.192, 7.17, 13.719], [6.24, 3.792, 22.646], [4.535, 9.807, 17.98], [7.845, 9.694, 17.779], [1.254, 8.218, 15.279], [7.998, 7.897, 22.224], [6.278, 9.978, 19.021], [6.243, 5.232, 21.123], [2.744, 5.232, 21.129], [3.026, 6.284, 17.275], [2.901, 2.583, 18.135], [0.996, 7.899, 22.229], [9.743, 1.352, 22.594], [4.329, 10.401, 11.44], [4.097, 7.961, 17.615], [2.789, 6.545, 15.256], [9.745, 5.235, 21.13], [7.998, 6.643, 20.642], [1.96, 1.448, 16.649], [1.269, 7.508, 17.343], [1.44, 4.724, 16.827], [7.996, 4.117, 20.837], [7.999, 9.366, 20.831], [3.52, 4.626, 13.549], [2.745, 6.604, 22.6], [6.14, 4.972, 19.101], [2.741, 1.35, 22.585], [0.994, 4.118, 20.842], [6.248, 6.601, 22.594], [4.393, 2.852, 14.045], [10.426, 9.206, 14.251], [4.49, 4.114, 20.831], [7.993, 2.646, 22.224], [9.742, 3.794, 22.656], [4.572, 3.648, 18.64], [5.811, 3.398, 15.295], [0.991, 6.646, 20.646], [2.737, 2.608, 15.166], [3.78, 10.223, 14.985], [1.216, 2.418, 12.236], [6.64, 0.346, 12.199], [5.697, 4.924, 16.018], [0.296, 6.266, 14.46], [8.378, 3.07, 13.364], [2.686, 4.436, 12.256], [8.751, 0.565, 16.575], [9.766, 1.908, 16.78], [2.986, 8.967, 14.599], [8.95, 4.412, 13.652], [2.902, 7.538, 12.146], [9.663, 9.712, 18.836], [7.241, 5.344, 16.71], [9.709, 0.563, 14.313], [1.569, 4.521, 14.737]]}, "structure_after_r2SCAN": {"cell_angstrom": [10.5, 10.5, 28.0], "elements": "Si O O Si O O Si O O O O O O O O O O O Si Si O Si O O O O Si Si O O Si O O Si Si O Si O Si Si O O O O Si Si O O O O O O O Si Si O O O Si Si Si O O Si O O O Si O O O Si O O O O Hf O O O O Hf O O O O Hf O O O O O O Hf O Hf O O Hf O O O O Hf Hf Hf Hf Hf O Hf Hf Hf Hf O Hf Hf Hf O Hf O O O O Hf O Hf O O O O O O O O O O Hf O O Hf O Hf O O O Be Be O Be O Be Be O Be O O O O O In In", "tags": "00100110100011011001000010011011101100100111100001101101110010010111010111121121111211222212122221221222112121112122112211122111221212221122211211111111111111111", "positions_angstrom": [[9.808, 4.388, 6.139], [6.827, 3.411, 7.933], [9.222, 6.59, 12.205], [0.954, 9.727, 6.587], [6.502, 7.398, 5.591], [5.003, 6.723, 9.894], [2.999, 4.494, 9.255], [2.878, 5.903, 8.495], [8.574, 7.538, 9.919], [0.759, 0.532, 5.601], [5.803, 4.938, 6.143], [9.678, 7.114, 7.595], [5.368, 6.019, 12.425], [2.634, 1.822, 11.826], [9.866, 4.404, 7.754], [2.983, 8.252, 9.446], [8.038, 2.345, 11.657], [4.779, 7.23, 7.428], [6.358, 0.833, 6.575], [7.066, 6.612, 15.735], [8.28, 4.0, 5.745], [10.03, 7.358, 6.032], [0.396, 3.266, 5.647], [7.738, 0.859, 7.474], [6.144, 4.474, 10.328], [0.888, 8.255, 5.906], [6.811, 3.658, 6.337], [9.814, 6.88, 10.765], [1.869, 9.901, 11.096], [4.859, 0.7, 7.291], [0.008, 4.21, 9.205], [0.604, 7.814, 10.709], [4.579, 0.563, 13.86], [3.263, 0.778, 7.725], [5.829, 3.354, 9.198], [3.482, 4.81, 10.843], [3.914, 7.117, 8.771], [10.159, 9.804, 7.609], [5.254, 10.114, 12.665], [6.037, 6.415, 6.786], [4.265, 3.652, 8.752], [0.104, 1.766, 15.292], [6.098, 1.903, 9.895], [1.585, 3.776, 9.186], [5.104, 5.54, 10.972], [0.844, 1.93, 6.452], [7.196, 6.24, 7.945], [6.655, 10.052, 5.594], [10.175, 5.834, 5.465], [10.4, 1.482, 12.086], [10.301, 5.538, 10.035], [2.39, 1.992, 7.015], [6.104, -0.087, 16.438], [2.985, 0.545, 10.888], [7.415, 8.677, 5.988], [2.634, 4.993, 18.79], [9.809, 3.046, 10.017], [3.147, 0.963, 9.324], [9.21, 0.554, 8.121], [8.287, 7.394, 8.363], [9.39, 1.779, 10.859], [6.299, 2.237, 5.73], [8.869, 8.301, 5.344], [2.126, 8.309, 10.875], [10.222, 1.77, 7.651], [5.498, 2.657, 12.305], [5.373, 8.658, 13.277], [6.496, 1.757, 11.469], [7.6, 8.695, 7.63], [9.08, 0.604, 9.764], [2.43, 9.941, 7.255], [9.23, 5.894, 13.664], [0.233, 1.982, 17.706], [5.544, 6.359, 15.152], [9.583, 4.622, 18.71], [6.094, 9.041, 22.393], [7.695, 4.072, 18.174], [8.408, 2.806, 16.802], [2.596, 9.044, 22.395], [7.374, 7.831, 16.749], [1.004, 9.838, 16.456], [0.916, 3.736, 18.349], [8.126, 6.689, 14.54], [4.34, 6.638, 20.391], [1.251, 3.884, 12.482], [3.533, 0.231, 16.244], [4.338, 2.64, 21.967], [9.592, 6.602, 22.352], [0.842, 9.363, 20.582], [2.592, 3.789, 22.405], [7.926, 1.779, 14.162], [6.09, 1.347, 22.338], [4.307, 4.704, 16.798], [2.592, 10.478, 20.862], [0.834, 1.392, 20.382], [6.094, 10.478, 20.865], [4.338, 1.388, 20.382], [2.556, 10.102, 18.701], [9.593, 10.482, 20.868], [9.594, 9.046, 22.4], [6.048, 2.557, 17.763], [4.343, 9.361, 20.576], [7.842, 1.391, 20.386], [4.344, 7.894, 21.972], [0.879, 9.024, 18.283], [6.876, 1.728, 15.991], [0.84, 2.64, 21.972], [4.141, 7.106, 13.645], [6.087, 3.789, 22.395], [4.386, 9.722, 17.794], [7.701, 9.56, 17.607], [1.171, 8.146, 15.111], [7.845, 7.894, 21.972], [6.132, 9.951, 18.805], [6.09, 5.229, 20.871], [2.591, 5.23, 20.878], [2.909, 6.184, 17.083], [2.729, 2.504, 17.93], [0.843, 7.896, 21.977], [9.59, 1.35, 22.343], [4.346, 10.307, 11.342], [3.975, 7.879, 17.409], [2.672, 6.478, 15.079], [9.592, 5.232, 20.878], [7.846, 6.64, 20.39], [1.801, 1.348, 16.456], [1.156, 7.398, 17.159], [1.304, 4.625, 16.63], [7.843, 4.114, 20.585], [7.846, 9.363, 20.58], [3.454, 4.577, 13.45], [2.592, 6.601, 22.348], [5.991, 4.864, 18.86], [2.588, 1.347, 22.333], [0.841, 4.116, 20.59], [6.095, 6.599, 22.343], [4.244, 2.741, 13.849], [10.351, 9.093, 14.036], [4.338, 4.112, 20.58], [7.84, 2.643, 21.972], [9.59, 3.791, 22.404], [4.418, 3.532, 18.448], [5.651, 3.258, 15.121], [0.838, 6.643, 20.394], [2.564, 2.48, 14.941], [3.723, 10.149, 14.838], [1.222, 2.371, 12.185], [6.645, 0.26, 12.094], [5.565, 4.77, 15.853], [0.193, 6.198, 14.355], [8.31, 2.987, 13.287], [2.635, 4.463, 12.161], [8.602, 0.41, 16.381], [9.608, 1.778, 16.598], [2.935, 8.896, 14.445], [8.912, 4.319, 13.566], [2.871, 7.462, 12.039], [9.531, 9.614, 18.616], [7.112, 5.163, 16.517], [9.537, 0.402, 14.196], [1.441, 4.437, 14.573]]}, "run_times": ["melt and quench of 2 cells with the learned potential PET-MAD, 64 runs (161 atoms): 4,097 to 6,039 s each on 4 vCPUs (AMD EPYC).", "r²SCAN relaxation, 128 runs (161 atoms): 120 to 942 s each on 16 vCPUs (AMD EPYC, Intel Xeon).", "HSE06 single point, 4 runs (161 atoms): 430 to 622 s each on 16 vCPUs (AMD EPYC)."]}